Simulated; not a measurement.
{"title": "Dissociative adsorption, on bare GaAs(110): MoO₂Cl₂ dissociates at its bond to Cl", "sort": "dissociative adsorption", "process": "Steps of this sort occur in chemical vapour and atomic layer deposition. These molecules and this surface are one of many combinations that were calculated for comparison, and need not be a working process.", "equation": "MoO₂Cl₂ → MoO₂Cl* + Cl*", "notation": "A star marks what is bound to the surface.", "surface": "bare GaAs(110)", "molecules": ["MoO₂Cl₂, dichlorodioxomolybdenum"], "series": [{"series": "on several surfaces: MoO₂Cl₂ dissociates at its bond to Cl", "what_changes": "the surface", "here": "bare GaAs(110)"}], "method": {"slab": "The slab was cut from the bulk crystal, with 5 atomic layers and a bare, relaxed back. The lowest 2 are held. The cell has r²SCAN+rVV10's own lattice constants. For this record DFT relaxed all but the 24 held atoms of the slab's 60 (Ga₃₀As₃₀), in a periodic cell of 11.98 by 11.30 Å at 90° (1.35 nm²) that is 25 Å high.", "dft": "Plane-wave PAW DFT in our DFT code, with a cutoff of 540 eV (around which the plane waves fade out), a 2×2 mesh of k-points shifted from Γ by 0.5 and 0.5 of a step, Gaussian smearing of 0.01 eV and a dipole correction. Each gas is one molecule in a box, at the same cutoff. Structures were converged on r²SCAN+rVV10's own forces, to 0.03 eV/Å unless a doubt says otherwise, by our optimiser, in which a learned potential only chooses the next point. Each energy is then a single point with a search for lower electronic states, magnetic ones included. The values in HSE06-D3(BJ), rev-vdW-DF2 and RPBE are such single points on r²SCAN+rVV10's structures, and not those methods' own minima or saddles. RPBE has no dispersion term, so can put a state that dispersion binds, as it does a large adsorbed molecule, far too high.", "search": "Paths were searched with the potential PET-MAD (PET-MAD-S 1.6, learned from r²SCAN without spin), with D3(BJ) added. From 4 choices of reacting atoms it relaxed 224 poses with the bonds half made, tried to climb from 32 of them to saddles, and drove the bonds from 20 other starts, and found 27 paths, repeats included. The choices were of these sorts: with the molecule's Mo brought to an As atom bonded to three Ga, and its Cl to a Ga atom bonded to three As, across the bond between those; with the molecule's Mo brought to an As atom bonded to four Ga, and its Cl to a Ga atom bonded to three As, across the bond between those. A second learned potential made 152 further searches for saddles and relaxed 200 poses of the adsorbed gas. 5 of the lowest paths were then tried in DFT. The record gives one that runs downhill from the gas if there is one, and otherwise the lowest, preferring those without side reactions. Each saddle has a negative curvature in DFT, and was followed down on both sides. A lower path, or another reaction altogether, may exist. Any barrier between the gas and the path's start wasn't searched for in DFT.", "zero_point_terms": "They are harmonic, from the vibrations of 11 atoms at and around the reacting bonds, with all the others held. Each is for r²SCAN+rVV10's own states, and needn't suit a method whose value is between others.", "warnings": "The optimiser's points go through the program's interface for dynamics, which can warn of a trajectory's energy whenever the search jumps to an unrelated structure. A real change of electronic state at a given structure shows against its single point, and is then listed as a doubt."}, "known_errors": ["This sort of step missed our check against measurements. Against 2 measured activation energies of water's and methanol's sticking on Si(001), with zero-point terms added, r²SCAN+rVV10 was off by 0.45 eV on average (123% of their mean size), and too low in each. On the same structures the error was 0.27 eV (74%) in HSE06-D3(BJ), 0.33 eV (92%) in rev-vdW-DF2, 0.15 eV (40%) in RPBE. An apparent activation energy of sticking is only a rough measure of the saddle's energy from the gas. No precursor was checked.", "In 97 random steps of this kind, searched with one potential, a second search with twice the tries found a path more than 0.1 eV lower, or one with no barrier, in 16, where barriers averaged 0.9 eV. Three slower ones hadn't ended, and neither search can find a mechanism that wasn't among its routes.", "On our structures, mostly of non-metals, VASP's single points repeated 133 of r²SCAN+rVV10's barriers to 0.008 eV on average (1% of their mean size), and 159 reaction energies to 0.012 eV (1%). A finer k-mesh moved such values by under 0.01 eV on average (under 1%), and by 0.17 eV at most.", "Energies are electronic ones, extrapolated to no smearing, with no zero-point, thermal or entropy terms and no spin–orbit coupling. They hold for this slab and coverage, and the slab's size wasn't varied for this case."], "reacting_bonds": {"site_and_mechanism": "with the molecule's Mo brought to an As atom bonded to three Ga, and its Cl to a Ga atom bonded to three As, across the bond between those", "bonds_to_form": ["Mo61–As60", "Cl64–Ga50"], "bonds_to_break": ["Mo61–Cl64"], "bonds_free_to_break_or_stay": ["As60–Ga50"]}, "outcome": "One saddle was found on the path.", "values": [{"quantity": "barrier", "definition": "The energy of the saddle less that of the path's start.", "eV": {"r²SCAN+rVV10": 0.25, "HSE06-D3(BJ)": 0.23, "rev-vdW-DF2": 0.27, "RPBE": 0.36}, "agreement": "The slab's 3 methods with dispersion span 0.04 eV, or 16% of r²SCAN+rVV10's value.", "zero_point_term_to_add_eV": {"r²SCAN+rVV10": 0.0}}, {"quantity": "saddle's energy from the gas", "definition": "The energy of the saddle less that of the reactants apart. It's negative where the saddle lies below the gas's level.", "eV": {"r²SCAN+rVV10": -1.18, "HSE06-D3(BJ)": -1.38, "rev-vdW-DF2": -0.93, "RPBE": 0.24}, "agreement": "The slab's 3 methods with dispersion agree on the sign, and span 0.45 eV, or 38% of r²SCAN+rVV10's value. RPBE, without dispersion, has the opposite sign to r²SCAN+rVV10.", "zero_point_term_to_add_eV": {"r²SCAN+rVV10": 0.01}}, {"quantity": "reverse barrier", "definition": "The energy of the saddle less that of the path's end.", "eV": {"r²SCAN+rVV10": 0.61, "HSE06-D3(BJ)": 0.61, "rev-vdW-DF2": 0.58, "RPBE": 0.61}, "agreement": "The slab's 3 methods with dispersion span 0.03 eV, or 5% of r²SCAN+rVV10's value.", "zero_point_term_to_add_eV": {"r²SCAN+rVV10": 0.0}}, {"quantity": "adsorption energy", "definition": "The energy of the path's start less that of the reactants apart. It's negative where the gas binds, before it reacts. Only places near the reacting sites were searched.", "eV": {"r²SCAN+rVV10": -1.43, "HSE06-D3(BJ)": -1.6, "rev-vdW-DF2": -1.21, "RPBE": -0.11}, "agreement": "The slab's 3 methods with dispersion agree on the sign, and span 0.39 eV, or 27% of r²SCAN+rVV10's value. RPBE, without dispersion, has the same sign as r²SCAN+rVV10.", "zero_point_term_to_add_eV": {"r²SCAN+rVV10": 0.01}}, {"quantity": "reaction energy", "definition": "The energy of the path's end less that of the reactants apart. It's negative where the step releases energy. The product is the minimum in which this path ends, and may not be the lowest.", "eV": {"r²SCAN+rVV10": -1.8, "HSE06-D3(BJ)": -1.99, "rev-vdW-DF2": -1.51, "RPBE": -0.37}, "agreement": "The slab's 3 methods with dispersion agree on the sign, and span 0.48 eV, or 27% of r²SCAN+rVV10's value. RPBE, without dispersion, has the same sign as r²SCAN+rVV10.", "zero_point_term_to_add_eV": {"r²SCAN+rVV10": 0.01}}], "rate_constants": {"about": "log₁₀ of rates in s⁻¹ over one saddle at one site, by harmonic transition-state theory. Each takes its method's energies, and r²SCAN+rVV10's quantum vibrations of the atoms that the zero-point terms cover, with those under 50 cm⁻¹ raised to that. The spread is that of the methods with dispersion. It isn't the whole error, since tunnelling, other paths, anharmonic motion and the other atoms' entropy are left out. None is given where a barrier is too low for the theory, or from a molecule that the method binds by under 3kT. They haven't been checked against measurements, and aren't rates of growth or etching.", "tables": [{"of": "From the path's start over the saddle. The molecule can desorb instead, so this doesn't rank gases by how readily they react.", "rates": [{"celsius": 100, "log10_per_second": {"r²SCAN+rVV10": 8.9, "HSE06-D3(BJ)": 9.2, "rev-vdW-DF2": 8.6, "RPBE": 7.5}, "spread_in_decades": 0.6}, {"celsius": 200, "log10_per_second": {"r²SCAN+rVV10": 9.6, "HSE06-D3(BJ)": 9.9, "rev-vdW-DF2": 9.3, "RPBE": null}, "spread_in_decades": 0.6}, {"celsius": 300, "log10_per_second": {"r²SCAN+rVV10": 10.1, "HSE06-D3(BJ)": 10.3, "rev-vdW-DF2": 9.9, "RPBE": null}, "spread_in_decades": 0.4}, {"celsius": 400, "log10_per_second": {"r²SCAN+rVV10": 10.4, "HSE06-D3(BJ)": 10.6, "rev-vdW-DF2": 10.2, "RPBE": null}, "spread_in_decades": 0.4}]}, {"of": "Backwards from the path's end over the saddle.", "rates": [{"celsius": 100, "log10_per_second": {"r²SCAN+rVV10": 3.6, "HSE06-D3(BJ)": 3.7, "rev-vdW-DF2": 4.1, "RPBE": 3.7}, "spread_in_decades": 0.5}, {"celsius": 200, "log10_per_second": {"r²SCAN+rVV10": 5.3, "HSE06-D3(BJ)": 5.4, "rev-vdW-DF2": 5.7, "RPBE": 5.4}, "spread_in_decades": 0.4}, {"celsius": 300, "log10_per_second": {"r²SCAN+rVV10": 6.5, "HSE06-D3(BJ)": 6.5, "rev-vdW-DF2": 6.8, "RPBE": 6.5}, "spread_in_decades": 0.3}, {"celsius": 400, "log10_per_second": {"r²SCAN+rVV10": 7.3, "HSE06-D3(BJ)": 7.3, "rev-vdW-DF2": 7.5, "RPBE": 7.3}, "spread_in_decades": 0.2}]}]}, "notes": ["A separate search over sites and conformers found no product of this equation alone that lies more than 0.05 eV below this path's."], "states": {"about": "All of these are r²SCAN+rVV10's, unless a key names another method. An atom's number is its place in the cell, and a bonded neighbour is any atom within about 1.3 times the sum of the covalent radii, which at a saddle can be a mere contact. Energies count from the surface before the step, with any arriving gas far away. An imaginary wavenumber is from DFT's curvature along a direction that the optimiser's model gave, so its size is a lower limit. A slab's gap and edges are those of the whole thin slab at its k-points, surface states and underside included, so they aren't the material's own. Those points omit Γ, so they can overstate even the slab's gap, and serve only to compare states. Where a molecule has no bound empty level, its LUMO is a state of its box. The dipole is the whole cell's, and is positive where its positive end is on top.", "in_order": [{"state": "the surface before the step", "is": "a minimum", "lengths_Å": {"As60–Ga50": 2.42}, "bonded_neighbours_Å": {"Ga50": "As44 2.41, As60 2.42, As56 2.42", "As60": "Ga50 2.42, Ga54 2.42, Ga37 2.47"}, "bader_charges_e": {"Ga50": 0.68, "As60": -0.63}, "gap_eV": {"r²SCAN+rVV10": 1.69, "HSE06-D3(BJ)": 2.03}, "band_edges_from_the_vacuum_eV": {"r²SCAN+rVV10": {"highest_filled": -5.54, "lowest_empty": -3.85}, "HSE06-D3(BJ)": {"highest_filled": -5.7, "lowest_empty": -3.67}}, "dipole_e_Å": 0.0}, {"state": "the arriving gas", "is": "a molecule of MoO₂Cl₂", "lengths_Å": {"Mo61–Cl64": 2.25}, "bonded_neighbours_Å": {"Mo61": "O62 1.68, O63 1.68, Cl65 2.25, Cl64 2.25", "Cl64": "Mo61 2.25"}, "bader_charges_e": {"Mo61": 2.46, "Cl64": -0.48}, "homo_lumo_gap_eV": {"r²SCAN+rVV10": 4.18, "HSE06-D3(BJ)": 5.28}}, {"state": "the path's start", "is": "a minimum", "energy_eV": -1.43, "lengths_Å": {"Mo61–As60": 2.73, "Cl64–Ga50": 4.09, "Mo61–Cl64": 2.35, "As60–Ga50": 2.46}, "bonded_neighbours_Å": {"Ga50": "As56 2.39, As44 2.41, As60 2.46", "As60": "Ga54 2.45, Ga50 2.46, Ga37 2.47, Mo61 2.73", "Mo61": "O63 1.73, O62 1.74, Cl65 2.28, Cl64 2.35, As60 2.73", "Cl64": "Mo61 2.35"}, "bader_charges_e": {"Ga50": 0.71, "As60": -0.7, "Mo61": 2.34, "Cl64": -0.55, "sum over the atoms from the gas": -0.54}, "gap_eV": {"r²SCAN+rVV10": 0.74, "HSE06-D3(BJ)": 1.17}, "dipole_e_Å": -0.29, "other_bonds_since_the_reactants": "Ga49–O63 and Ga53–O62 formed"}, {"state": "the saddle", "is": "a saddle", "energy_eV": -1.18, "lengths_Å": {"Mo61–As60": 2.53, "Cl64–Ga50": 2.38, "Mo61–Cl64": 2.98, "As60–Ga50": 2.48}, "angles_deg": {"Cl64–Mo61–As60": 68, "Ga50–As60–Mo61": 99, "Mo61–Cl64–Ga50": 90, "As60–Ga50–Cl64": 80}, "imaginary_wavenumber_per_cm": 68, "bonded_neighbours_Å": {"Ga50": "Cl64 2.38, As56 2.41, As60 2.48, As44 2.50", "As60": "Ga37 2.43, Ga54 2.46, Ga50 2.48, Mo61 2.53", "Mo61": "O62 1.72, O63 1.72, Cl65 2.26, Cl64 2.98, As60 2.53", "Cl64": "Ga50 2.38, Mo61 2.98"}, "bader_charges_e": {"Ga50": 0.89, "As60": -0.72, "Mo61": 2.21, "Cl64": -0.62, "sum over the atoms from the gas": -0.69}, "gap_eV": {"r²SCAN+rVV10": 0.9, "HSE06-D3(BJ)": 1.38}, "dipole_e_Å": -0.18, "other_bonds_since_the_reactants": "Ga49–O63 and Ga53–O62 formed"}, {"state": "the path's end", "is": "a minimum", "energy_eV": -1.8, "lengths_Å": {"Mo61–As60": 2.46, "Cl64–Ga50": 2.18, "Mo61–Cl64": 4.77, "As60–Ga50": 2.63}, "bonded_neighbours_Å": {"Ga50": "Cl64 2.18, As56 2.41, As44 2.44, As60 2.63", "As60": "Mo61 2.46, Ga54 2.50, Ga37 2.54, Ga50 2.63", "Mo61": "O63 1.73, O62 1.73, Cl65 2.23, As60 2.46", "Cl64": "Ga50 2.18"}, "bader_charges_e": {"Ga50": 0.97, "As60": -0.71, "Mo61": 2.14, "Cl64": -0.62, "sum over the atoms from the gas": -0.81}, "gap_eV": {"r²SCAN+rVV10": 0.63, "HSE06-D3(BJ)": 0.95}, "dipole_e_Å": -0.1, "other_bonds_since_the_reactants": "Ga49–O63 and Ga53–O62 formed"}]}, "structures": {"about": "Positions in Å of the reacting groups and the atoms that hold them, with the vacuum along +z. The slab is periodic in its plane, so two bonded atoms may be printed a cell apart. The minima and saddles are r²SCAN+rVV10's.", "the path's start": "Ga37 1.99 8.52 12.11; As44 3.99 4.21 12.25; Ga49 3.94 11.51 13.99; Ga50 4.11 6.03 13.82; Ga53 0.09 11.47 14.00; Ga54 -0.14 6.04 13.80; As56 6.02 7.29 14.49; As60 1.99 7.20 14.20; Mo61 2.06 9.20 16.05; O62 0.63 9.87 15.31; O63 3.45 9.96 15.37; Cl64 2.43 7.27 17.33; Cl65 1.83 10.26 18.07", "the saddle": "Ga37 1.97 8.62 11.95; As44 4.01 4.24 12.40; Ga49 3.95 11.43 14.01; Ga50 4.10 6.01 14.17; Ga53 0.09 11.47 14.00; Ga54 -0.26 5.98 13.72; As56 6.07 7.37 14.44; As60 1.91 7.13 13.88; Mo61 2.07 8.79 15.77; O62 0.74 9.78 15.30; O63 3.46 9.73 15.37; Cl64 3.43 6.23 16.44; Cl65 1.73 8.58 17.99", "the path's end": "Ga37 2.00 8.58 12.04; As44 4.00 4.23 12.26; Ga49 3.93 11.52 13.99; Ga50 4.24 5.70 14.20; Ga53 0.05 11.51 13.97; Ga54 -0.21 6.02 13.77; As56 6.02 7.31 14.48; As60 2.02 7.10 14.11; Mo61 1.95 8.97 15.70; O62 0.55 9.91 15.32; O63 3.35 9.91 15.32; Cl64 3.83 4.59 16.03; Cl65 1.96 8.16 17.78"}, "run_times": ["search for the step's paths with the learned potential PET-MAD and D3(BJ) (65 atoms): 1,835 s on 16 vCPUs (AMD EPYC).", "first guesses at the step's saddles with the learned potential PET-MAD and D3(BJ) (65 atoms): 132 s on 16 vCPUs (Intel Xeon).", "searches for saddles and their ends with a learned potential, and not DFT, 3 runs (65 atoms): 11 to 139 s each on one shared H100.", "turning groups about their bonds, with no energies: 2 s on 4 vCPUs (Intel Xeon).", "relaxations with a learned potential, and not DFT, 2 runs (65 atoms): 20 to 41 s each on one shared H100.", "checks of the proposed structures with the learned potential PET-MAD and D3(BJ), 2 runs (65 atoms): 16 to 125 s each on 8 vCPUs (AMD EPYC, Intel Xeon).", "r²SCAN+rVV10 relaxation in our DFT code, with the learned potential PET-MAD choosing the steps, 9 runs (60 to 65 atoms): 66 to 294 s each on 16 vCPUs (AMD EPYC, Intel Xeon).", "r²SCAN+rVV10 single point in our DFT code, with a search for lower electronic states, 12 runs (60 to 65 atoms): 107 to 2,876 s each on 16 vCPUs (AMD EPYC, AMD EPYC 9755, Intel Xeon).", "r²SCAN+rVV10 relaxation of a molecule in our DFT code, with the learned potential PET-MAD choosing the steps (5 atoms): 17 s on 8 vCPUs (AMD EPYC).", "r²SCAN+rVV10 single point of a molecule in our DFT code, with a search for lower electronic states (5 atoms): 25 s on 8 vCPUs (AMD EPYC).", "r²SCAN+rVV10 search for saddles and their ends in our DFT code, with the learned potential PET-MAD choosing the steps (65 atoms): 4,521 s on 16 vCPUs (Intel Xeon).", "search for the lowest product with the learned potential PET-MAD and D3(BJ) (65 atoms): 280 s on 16 vCPUs (AMD EPYC).", "rev-vdW-DF2 single point of a molecule in our DFT code, with a search for lower electronic states (5 atoms): 18 s on 8 vCPUs (AMD EPYC).", "RPBE single point of a molecule in our DFT code, with a search for lower electronic states (5 atoms): 9 s on 8 vCPUs (AMD EPYC).", "HSE06-D3(BJ) single point of a molecule in our DFT code, with a search for lower electronic states (5 atoms): 19 s on 8 vCPUs (AMD EPYC).", "rev-vdW-DF2 single point in our DFT code, with a search for lower electronic states (60 atoms): 70 s on 16 vCPUs (AMD EPYC).", "RPBE single point in our DFT code, with a search for lower electronic states (60 atoms): 107 s on 16 vCPUs (Intel Xeon).", "HSE06-D3(BJ) single point in our DFT code, with a search for lower electronic states (60 atoms): 2,067 s on 16 vCPUs (Intel Xeon).", "rev-vdW-DF2 single points on 3 structures in our DFT code, with a search for lower electronic states (65 atoms): 394 s on 16 vCPUs (AMD EPYC).", "RPBE single points on 3 structures in our DFT code, with a search for lower electronic states (65 atoms): 441 s on 16 vCPUs (Intel Xeon).", "HSE06-D3(BJ) single points on 3 structures in our DFT code, with a search for lower electronic states (65 atoms): 4,996 s on 16 vCPUs (Intel Xeon).", "r²SCAN+rVV10 force constants by finite differences in our DFT code, 4 runs (60 to 65 atoms): 1,219 to 2,543 s each on 16 vCPUs (AMD EPYC, AMD EPYC 9755, Intel Xeon).", "r²SCAN+rVV10 force constants by finite differences in our DFT code (5 atoms): 70 s on 8 vCPUs (AMD EPYC)."]}